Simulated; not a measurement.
{"formula": "Al7BN8", "space_group": "Cm", "property": "a dopant's or impurity's charge states, levels and formation energy", "of": {"defect": "Se on N's site", "site": ["N", "2a", 0.4203, 0, 0.671]}, "series": ["Guests on N's site in Al7BN8 (Cm)", "Se on N's site in different crystals"], "results": {"r²SCAN": {"method": {"name": "r²SCAN supercell at one k-point, searched from several starting structures in PBEsol, corrected for its size, and set against HSE06's band edges, with the energies of the states that are stable or nearly so from a larger supercell of 240 atoms", "program": "VASP 6.6.1 for the supercells and the alignment of the band edges, and our DFT code for the host's permittivities, gap in HSE06 and competing phases, with our own scripts for the search, the relaxations and the size correction", "known_error": "As it's run here, 16 levels of single donors were 0.12 eV from measured ones on average, or 39% of their mean depth. It gave no value for 4 more, which may be the harder ones. The tests of the method as it's run here weren't blind: the calculation, and our rules for which values count, were refined after results on those cases had been seen, though nothing was fitted to them. With earlier builds and no larger supercell, a blind test missed our pass mark on 20 donors, whose depths were 0.15 eV from measured ones on average (75% of the mean depth). Formation energies were checked only for 8 interstitial 3d metals in Si, and were 0.43 eV (16%) from measured ones on average, and mostly too low.", "formation_energies": "They are VASP's, all lowered by 0.15 eV, which is our DFT code's difference from it on single points at a charge of +1, each with its own elements. That is because VASP's PAW files here are lighter."}, "values": {"host_band_gap_in_HSE06_eV": 5.08, "stable_charges": null, "transition_levels": [{"charges": "+1/0", "above_valence_band_eV": null, "below_conduction_band_eV": null}], "formation_energy_with_fermi_level_at_valence_band_top_eV": {"+1": -0.42, "0": null}, "formation_energy_with_fermi_level_in_mid_gap_eV": 2.13, "growth_for_these_energies": {"favours_the_defect": "most", "chemical_potentials_from_elements_at_0_K_eV": {"Se": -1.34, "N": -2.75}, "in_equilibrium_with": ["the phases into which the crystal would decompose, in its place", "elemental B", "solid Al₂Se₃ from the Materials Project", "solid BN from the Materials Project", "solid AlN from the Materials Project"]}}, "bader_charges": {"method": "Bader's partition of r²SCAN's density in our DFT code, on VASP's structures and spins, in units of e. They are usually much smaller than formal charges.", "doubt": "For this defect, or for many in silicon, our DFT code warned of the partition, or left some electrons in basins without a nucleus. So all these charges may be far off.", "by_the_cell's_charge": {"+1": {"guest": -1.55, "atom_that_it_replaces": -2.43, "nearest_neighbours": [{"element": "Al", "count": 3, "mean_charge": 2.48, "in_the_perfect_crystal": 2.5}, {"element": "B", "count": 1, "mean_charge": 2.08, "in_the_perfect_crystal": 2.16}]}, "−1": {"guest": -1.62, "atom_that_it_replaces": -2.43, "nearest_neighbours": [{"element": "Al", "count": 3, "mean_charge": 2.46, "in_the_perfect_crystal": 2.5}, {"element": "B", "count": 1, "mean_charge": 2.07, "in_the_perfect_crystal": 2.16}]}}}, "second_code": {"method": "Our DFT code repeated the stable states in r²SCAN as single points on VASP's structures and spins, with its own PAW files and its own energies of the elements. It then searched each for a lower electronic state, with the spin free and the atoms held. The structures, the band edges, any change in a larger supercell and any hydrogen-like estimate are taken from the first calculation, so those aren't checked.", "formation_energy_from_the_elements_in_mid_gap": {"VASP_eV": 3.68, "dft_eV": 3.54, "difference_as_percent": -4.0}, "search_by_charge": {"+1": "It found no state more than 0.05 eV lower.", "−1": "It found no state more than 0.05 eV lower."}}}, "HSE06": {"method": {"name": "HSE06 supercell at one k-point, with the atoms relaxed from where r²SCAN left them after a search in PBEsol, and corrected for its size, with r²SCAN's changes of energy in a larger supercell of 240 atoms", "program": "Our DFT code, after the semilocal runs in VASP 6.6.1, with our own scripts for the search, the relaxations and the size correction", "known_error": "As it's run here, 19 levels of single donors were 0.10 eV from measured ones on average, or 32% of their mean depth. It gave no value for 1 more, which may be the harder ones. The tests of the method as it's run here weren't blind: the calculation, and our rules for which values count, were refined after results on those cases had been seen, though nothing was fitted to them. With an earlier build of VASP, no larger supercell and the atoms held, a blind test missed our pass mark on 20 donors, whose depths were 0.13 eV from measured ones on average (59% of the mean depth)."}, "values": {"host_band_gap_eV": 5.04, "stable_charges": null, "transition_levels": [{"charges": "+1/-1", "above_valence_band_eV": null, "below_conduction_band_eV": null}]}}, "DD-RSH-CAM": {"method": {"name": "DD-RSH-CAM supercell at one k-point, with the atoms relaxed from where r²SCAN left them after a search in PBEsol, and corrected for its size, with r²SCAN's changes of energy in a larger supercell of 240 atoms", "program": "Our DFT code, after the semilocal runs in VASP 6.6.1, with our own scripts for the search, the relaxations and the size correction", "known_error": "As it's run here, 20 levels of single donors were 0.15 eV from measured ones on average, or 50% of their mean depth, and mostly too deep. The tests of the method as it's run here weren't blind: the calculation, and our rules for which values count, were refined after results on those cases had been seen, though nothing was fitted to them. With an earlier build of VASP, no larger supercell and the atoms held, a blind test missed our pass mark on 17 donors, whose depths were 0.19 eV from measured ones on average (79% of the mean depth)."}, "values": {"host_band_gap_eV": 5.89, "stable_charges": null, "transition_levels": [{"charges": "+1/-1", "above_valence_band_eV": null, "below_conduction_band_eV": null}]}}}, "agreement": "No functional gave this defect settled charges or levels, so there are none to compare.", "formation_energy_from_the_elements_in_mid_gap": {"about": "The guest comes from its element at 0 K, and any atom that it replaces returns to its own, so no compound limits their chemical potentials. The Fermi level is in the middle of HSE06's gap, and each method has its own lowest charge there. The elements have r²SCAN's structures and magnetic orders in each method, but for weak moments and moves worth under 0.05 eV, and any change that r²SCAN found in a larger supercell is added in each. Unless it's noted otherwise, the r²SCAN and rev-vdW-DF2 values are VASP's, shifted by our DFT code's difference from it on single points in r²SCAN. The HSE06 value comes from the same code and supercells as its levels, with no dispersion forces. The rev-vdW-DF2 value comes from single points in VASP on r²SCAN's structures and spins, at each charge within 0.5 eV of the lowest in r²SCAN. HSE06's and rev-vdW-DF2's formation energies haven't been checked against measurements.", "r²SCAN": {"program": "VASP, shifted towards our DFT code", "charge": 1, "energy_eV": 3.54}, "HSE06": {"program": "our DFT code", "charge": 1, "energy_eV": 3.25, "by_charge_with_fermi_level_at_valence_band_top_eV": {"+1": 0.73}}, "rev-vdW-DF2": {"program": "VASP, shifted towards our DFT code", "charge": 1, "energy_eV": 3.74}, "agreement": {"on_the_sign": "they agree", "spread_eV": 0.49, "spread_as_percent_of_the_mean_size": 14}}, "explaining_quantities": {"about": "These are for the first supercell, and the charges that came out stable, except those whose energy is only an estimate. Each functional relaxes from the last one's structure, and stops once it's predicted to gain under 8 meV more (16 in r²SCAN, after its first step), so distances may be a few hundredths of an Å off its own minimum, or still the last one's. One k-point can split bonds that should be equal, by as much as 6% for a soft centre in a narrow gap, and so a splitting of that size doesn't show a real distortion. A guest's move off its site may be false too. Orbitals are Kohn–Sham ones at the supercell's one k-point, which misses the band edges, and count from that functional's own valence-band top with no correction for the cell's charge, so they aren't transition levels. The nearest atoms needn't all be bonded.", "host_band_edges_on_r²SCAN's_structure_with_the_mean_potentials_aligned": {"r²SCAN": {"valence_band_top_eV": 0.0, "conduction_band_bottom_eV": 4.35}, "HSE06": {"valence_band_top_eV": -0.65, "conduction_band_bottom_eV": 4.43}}, "host_static_permittivity_in_r²SCAN_principal_values": [8.9, 9.5, 9.6], "r²SCAN": {"moments_and_shares": "within VASP's atomic spheres", "nearest_atoms_of_the_replaced_atom_Å": {"B": [1.63], "Al": [1.89, 1.91, 1.91]}, "by_charge": {"+1": {"is_settled": false, "nearest_atoms_Å": {"B": [2.08], "Al": [2.24, 2.25, 2.25]}, "guest_off_its_site_Å": 0.07, "largest_move_of_a_host_atom_Å": 0.38, "the_cell's_moment_μB": 0, "highest_filled_orbital": {"eV": -0.1, "percent_on_the_guest": 12}, "lowest_empty_orbital": {"eV": 4.81, "percent_on_the_guest": 2}}, "-1": {"is_settled": false, "nearest_atoms_Å": {"B": [2.07], "Al": [2.24, 2.24, 2.25]}, "guest_off_its_site_Å": 0.03, "largest_move_of_a_host_atom_Å": 0.42, "the_cell's_moment_μB": 0, "highest_filled_orbital": {"eV": 2.93, "percent_on_the_guest": 5}, "lowest_empty_orbital": {"eV": 4.93, "percent_on_the_guest": 7}}}}, "HSE06": {"moments_and_shares": "Hirshfeld's and Voronoi's, in our DFT code", "nearest_atoms_of_the_replaced_atom_Å": {"B": [1.63], "Al": [1.89, 1.91, 1.91]}, "by_charge": {"+1": {"is_settled": false, "nearest_atoms_Å": {"B": [2.08], "Al": [2.26, 2.27, 2.27]}, "guest_off_its_site_Å": 0.07, "largest_move_of_a_host_atom_Å": 0.4, "the_cell's_moment_μB": 0, "highest_filled_orbital": {"eV": -0.05, "percent_on_the_guest": 13}, "lowest_empty_orbital": {"eV": 5.52, "percent_on_the_guest": 1}}, "-1": {"is_settled": false, "nearest_atoms_Å": {"B": [2.06], "Al": [2.26, 2.27, 2.27]}, "guest_off_its_site_Å": 0.02, "largest_move_of_a_host_atom_Å": 0.42, "the_cell's_moment_μB": 0, "highest_filled_orbital": {"eV": 3.15, "percent_on_the_guest": 3}, "lowest_empty_orbital": {"eV": 5.65, "percent_on_the_guest": 3}}}}, "DD-RSH-CAM": {"moments_and_shares": "Hirshfeld's and Voronoi's, in our DFT code", "nearest_atoms_of_the_replaced_atom_Å": {"B": [1.63], "Al": [1.89, 1.91, 1.91]}, "by_charge": {"+1": {"is_settled": false, "nearest_atoms_Å": {"B": [2.08], "Al": [2.26, 2.28, 2.28]}, "guest_off_its_site_Å": 0.07, "largest_move_of_a_host_atom_Å": 0.41, "the_cell's_moment_μB": 0, "highest_filled_orbital": {"eV": -0.03, "percent_on_the_guest": 15}, "lowest_empty_orbital": {"eV": 6.42, "percent_on_the_guest": 1}}, "-1": {"is_settled": false, "nearest_atoms_Å": {"B": [2.07], "Al": [2.26, 2.28, 2.28]}, "guest_off_its_site_Å": 0.02, "largest_move_of_a_host_atom_Å": 0.43, "the_cell's_moment_μB": 0, "highest_filled_orbital": {"eV": 3.4, "percent_on_the_guest": 3}, "lowest_empty_orbital": {"eV": 6.57, "percent_on_the_guest": 2}}}}}, "structure": {"host": {"relaxed_in": "r²SCAN", "relaxed_by": "our DFT code", "cell": {"a": 9.766, "b": 6.092, "c": 7.183, "beta": 132.7}, "sites": [["Al", "2a", 0, 0, 0], ["Al", "2a", 0.0951, 0, 0.6771], ["Al", "2a", 0.5158, 0, 0.004], ["Al", "4b", 0.2637, 0.2519, 0.5113], ["Al", "4b", 0.3422, 0.2447, 0.1726], ["B", "2a", 0.5887, 0, 0.6741], ["N", "2a", 0.3234, 0, 0.0039], ["N", "2a", 0.4203, 0, 0.671], ["N", "2a", 0.7938, 0, 0.9766], ["N", "2a", 0.9055, 0, 0.6749], ["N", "4b", 0.0727, 0.2707, 0.5221], ["N", "4b", 0.1504, 0.2458, 0.1743]], "starting_structure": "an ordered model of a disordered alloy, made by putting other elements into a structure from the Materials Project or the Crystallography Open Database and relaxing it with the learned potential PET-OMat"}, "defect_in_r²SCAN": {"supercell_vectors_Å": [[9.766, 0.0, 0.005], [4.883, -9.137, 0.003], [-0.018, 0.0, -10.558]], "the_16_nearest_atoms_from_the_guest_by_charge_Å": {"+1, not settled": [["B", 2.08, 0.0, 0.03], ["Al", -0.79, 0.0, 2.1], ["Al", -0.87, 1.82, -0.99], ["Al", -0.87, -1.83, -0.99], ["N", 2.34, 0.0, 1.63], ["N", 2.39, 1.39, -0.76], ["N", 2.39, -1.4, -0.76], ["N", -0.14, 1.54, -2.65], ["N", -0.14, -1.54, -2.65], ["Al", -3.09, 0.0, 0.05], ["N", -0.09, 3.1, 0.03], ["N", -0.09, -3.11, 0.03], ["N", -0.13, 1.57, 2.73], ["N", -0.13, -1.57, 2.73], ["N", -2.59, 0.0, 1.83], ["N", -2.69, 1.69, -0.81]], "-1, not settled": [["B", 2.07, 0.0, 0.03], ["Al", -0.86, 0.0, 2.07], ["Al", -0.98, 1.76, -1.0], ["Al", -0.98, -1.76, -1.0], ["N", 2.32, 0.0, 1.64], ["N", 2.37, 1.38, -0.76], ["N", 2.38, -1.39, -0.76], ["N", -0.16, 3.06, 0.01], ["Al", -3.07, 0.0, -0.18], ["N", -0.16, 1.55, -2.65], ["N", -0.16, -3.07, 0.02], ["N", -0.16, -1.56, -2.65], ["N", -0.18, 1.56, 2.73], ["N", -0.18, -1.56, 2.73], ["N", -2.64, 0.0, 1.73], ["Al", 1.7, 2.99, 0.04]]}}}, "notes": {"on all the methods": ["Charges from +1 to −1 were calculated, in a supercell of 96 atoms whose images lie 9.8 Å apart. There, at one mean-value k-point, away from Γ, VASP relaxed 64 defect structures with PBEsol, and then, with r²SCAN, the best at each charge that the defect held. A relaxation stops, often at its first step in the second functional, once it is predicted to gain under 4 meV more in the first or 8 meV in the second (16 after its first step), and that gain is counted. One that runs out of steps may have up to 50 meV left. The size correction (after Kumagai and Oba) uses a static permittivity of 8.9 to 9.6 by axis. Of the structures in PBEsol, 12 began from random distortions on the reported site, at charges of +1, 0 and −1. Where PBEsol left other forms near the best there, the lowest few were relaxed in r²SCAN too. That stage found no clearly lower state that is counted. Each of three sites of N had its own search through the charges. The numbers here are for the site N2, on which the defect costs least in PBEsol at a charge of +1. Of the six sites that N has, only three were calculated.", "The levels on the other sites are only for information, and are from r²SCAN's energies in the first supercell, counted from HSE06's valence-band top. On N6 it costs 1.12 eV more in mid-gap, and has (+1/−1) unsettled at 4.53 eV. On N4 it costs 2.04 eV more in mid-gap, and has (+1/−1) unsettled at 4.13 eV; (−1/−2) at 4.75 eV; (−2/−3) at 4.97 eV. So a lower state on another site may have been missed.", "Only the nearest neighbours are listed, so longer bonds may be left out.", "An element's sites are numbered in the order in which the structure lists them.", "Every value leaves out spin–orbit coupling, which in r²SCAN hardly changes the host's gap.", "The host was relaxed with its symmetry kept. On a coarser k-mesh that both codes took, VASP's gap with the supercell's PAW files differs from our DFT code's in HSE06 by −0.005 eV (−0.1%), and in DD-RSH-CAM by −0.019 eV (−0.3%).", "DD-RSH-CAM's share of exact exchange comes from the electronic permittivity in r²SCAN, and wasn't made self-consistent. Fitted to the screening in the random-phase approximation on r²SCAN's bands, its inverse range is 1.45 Å⁻¹.", "The search can still miss a lower structure. In 91 settled defects of a random sample, twelve further random starting structures at each charge that they held lowered the least energy at some Fermi level by over 0.1 eV in 11, in r²SCAN's first supercell. The median of those falls was 0.4 eV (17% of the gap), and the largest 1.9 eV. Counting unstable charges too, 27 of 424 states fell by over 0.1 eV. This record's values include no such further random structures.", "To scale any error here, 0.1 eV is 2% of this crystal's gap in HSE06. The tests and other runs of ours that the methods' notes cite mostly used earlier builds of the programs."], "on r²SCAN": ["Aligned by the mean electrostatic potential, HSE06's valence-band top lies 0.65 eV below r²SCAN's, and its conduction-band bottom 0.08 eV above r²SCAN's, whose gap is 4.35 eV with the supercell's settings. Unless it is said below, a deep level stays put while those edges move, so its depth changes by that edge's shift.", "With r²SCAN, VASP also relaxed the states that are stable or nearly so in a larger supercell, of 240 atoms whose images lie 14.4 Å apart, and corrected them likewise. That changed their energies by −0.07 eV at +1 and +0.04 eV at −1. The results include those changes, while the structures are the first cell's. Any other charge takes the change of the nearest one that was repeated. Counting from the valence-band top, the first cell alone gave (+1/−1) unsettled at 4.57 eV.", "The level (+1/0) isn't settled: at a charge of 0, the search for a trapped electron found, as its lowest, one that has at most a quarter of its orbital on any one atom, and whose depth this method can't give.", "At a charge of +1, it has 1 B at 2.08 Å and 3 Al at 2.25 Å, where N had 1 B at 1.63 Å and 3 Al at 1.90 Å. At a charge of −1, it has 1 B at 2.07 Å and 3 Al at 2.25 Å, where N had 1 B at 1.63 Å and 3 Al at 1.90 Å.", "These energies put the crystal 135 meV per atom above its competing phases of other formulas, so it is taken as level with them, which narrows the chemical potentials' range or fixes them.", "These further numbers aren't settled. A state at a charge of 0 isn't counted, since a carrier might trap itself more deeply. If it is counted, then by r²SCAN's own states, at +1, 0 and −1, the metastable (+1/0) lies 0.43 eV below the conduction-band bottom. At a charge of 0 the search for a trapped electron found one that is bound by 0.78 eV, but only 15% of it lies on its leading atom. The distortion that traps the electron costs 1.39 eV, so that its light would peak at 2.91 eV.", "At a charge of −1, but for the move of the conduction-band bottom to HSE06's, electrons are bound hardly more deeply than in the perfect crystal, if at all, and may lie on the host. So that charge isn't counted. Whether a charge more negative than 0 is stable isn't known, since that turns on an energy that this method can't give.", "These numbers aren't settled, and are only for information. The charges that came out stable are +1 and −1. With the Fermi level at the valence-band top, the formation energy came out at 4.60 eV or less at a charge of 0 and 8.83 eV at −1. A bound isn't a run's energy, but that of the next charge with a weakly bound carrier added. Counted from the valence-band top, the runs put the level (+1/−1) at 4.62 eV.", "N₂ is taken as no richer than at 1000 K and 1 bar, and all else is at 0 K. With the Fermi level less than 0.42 eV above the valence-band top its energy is below zero, so it would form until it had pushed the Fermi level back. No growth is in equilibrium with so unstable a crystal. ", "The supercell's shape and volume were held, and the strain around this Se reaches its images, so the formation energies may be too high or too low.", "HSE06 often makes so wide a gap too narrow, by a few tenths of an eV or, in the widest, by over 2 eV, so levels may lie further from one edge or both than is given, and one just inside the true gap may be missed. The edges' error also passes into the formation energies of charged states, and of those with a shallow or localised carrier.", "The chemical potentials rest on energies at 0 K in r²SCAN, by our DFT code, of the elements, the host and any competing phases, each relaxed within its symmetry and searched for lower magnetic states in small cells. Those phases were picked from lists of known and predicted crystals by earlier calculations and learned potentials' estimates, so one may have been missed. Unmeasured cells that seem to be only the host with a little of the guest weren't counted."], "on HSE06": ["Our DFT code then relaxed the perfect cell and three of the defect's structures in HSE06, on the same lattice. The perfect cell's atoms moved by up to 0.01 Å, which gained 0.01 eV, and the defect's structures were given the same moves beforehand. The valence-band top and the gap of 5.04 eV are HSE06's by our DFT code for the crystal's own cell, whose atoms were relaxed likewise, but on a k-mesh and with its symmetry kept. That narrowed the gap by 0.04 eV.", "The study in r²SCAN has these doubts. At a charge of −1, but for the move of the conduction-band bottom to HSE06's, electrons are bound hardly more deeply than in the perfect crystal, if at all, and may lie on the host. So that charge isn't counted. Whether a charge more negative than 0 is stable isn't known, since that turns on an energy that this method can't give. The hybrid started only from its structures, so a level beside a charge of −1 isn't settled here either.", "At each structure's end our DFT code searched for a lower electronic state, with the net spin free. The atoms were held in that search, so it can miss a state that is lower only once they have moved. For the states that count it found none more than 0.03 eV lower.", "With r²SCAN, VASP also relaxed the states that are stable or nearly so in a larger supercell, of 240 atoms whose images lie 14.4 Å apart, and corrected them likewise. That changed their energies by −0.07 eV at +1 and +0.04 eV at −1. HSE06 wasn't run in that cell, and its energies at those charges are given the same changes. Any other charge takes the change of the nearest one that was repeated.", "As the Fermi level rises through the gap, the defect's charge seems to go from +1 to −1. (+1/−1) isn't settled: at a charge of 0, the search for a trapped electron found, as its lowest, one that has at most a quarter of its orbital on any one atom, and whose depth this method can't give. Whatever that state's energy, the charges +1 and −1 cross 4.48 eV above the valence-band top and 0.56 eV below the conduction-band bottom, so the donor level is at least that deep. The charge of −1 may not be stable at all, since the state at a charge of 0 may lie lower.", "Counting from the valence-band top, the study from r²SCAN's energies, in HSE06's gap of 5.08 eV on r²SCAN's structure, has (+1/−1) unsettled at 4.62 eV. Not all of that study's levels are settled.", "At a charge of +1, it has 1 B at 2.08 Å and 3 Al at 2.27 Å, where N had 1 B at 1.63 Å and 3 Al at 1.90 Å. At a charge of −1, it has 1 B at 2.06 Å and 3 Al at 2.27 Å, where N had 1 B at 1.63 Å and 3 Al at 1.90 Å.", "The defect's own relaxation in HSE06 gained 0.02 eV at +1 and 0.02 eV at −1.", "These further numbers aren't settled. A state at a charge of 0 isn't counted, since a carrier is held only weakly or loosely, and a distortion that wasn't calculated might trap it. If it is counted, then by HSE06's own states, at +1, 0 and −1, the metastable (+1/0) lies 0.48 eV below the conduction-band bottom, and the uncounted state at a charge of 0 misses being stable by 0.08 eV.", "HSE06 often makes so wide a gap too narrow, by a few tenths of an eV or, in the widest, by over 2 eV, so levels may lie further from one edge or both than is given, and one just inside the true gap may be missed."], "on DD-RSH-CAM": ["Our DFT code then relaxed the perfect cell and three of the defect's structures in DD-RSH-CAM, on the same lattice. The perfect cell's atoms hardly moved. The valence-band top and the gap of 5.89 eV are DD-RSH-CAM's by our DFT code for the crystal's own cell, whose atoms were relaxed likewise, but on a k-mesh and with its symmetry kept. That hardly changed the gap. DD-RSH-CAM's share of exact exchange falls from 100% at short range to 23% at long range, which is the inverse of the crystal's electronic permittivity, and is half way between at 0.3 Å.", "The study in r²SCAN has these doubts. At a charge of −1, but for the move of the conduction-band bottom to HSE06's, electrons are bound hardly more deeply than in the perfect crystal, if at all, and may lie on the host. So that charge isn't counted. Whether a charge more negative than 0 is stable isn't known, since that turns on an energy that this method can't give. The hybrid started only from its structures, so a level beside a charge of −1 isn't settled here either.", "At each structure's end our DFT code searched for a lower electronic state, with the net spin free. The atoms were held in that search, so it can miss a state that is lower only once they have moved. For the states that count it found none more than 0.03 eV lower.", "With r²SCAN, VASP also relaxed the states that are stable or nearly so in a larger supercell, of 240 atoms whose images lie 14.4 Å apart, and corrected them likewise. That changed their energies by −0.07 eV at +1 and +0.04 eV at −1. DD-RSH-CAM wasn't run in that cell, and its energies at those charges are given the same changes. Any other charge takes the change of the nearest one that was repeated.", "As the Fermi level rises through the gap, the defect's charge seems to go from +1 to −1. (+1/−1) isn't settled: at a charge of 0, the search for a trapped electron found, as its lowest, one that has at most a quarter of its orbital on any one atom, and whose depth this method can't give. Whatever that state's energy, the charges +1 and −1 cross 5.08 eV above the valence-band top and 0.81 eV below the conduction-band bottom, so the donor level is at least that deep. The charge of −1 may not be stable at all, since the state at a charge of 0 may lie lower.", "Counting from the valence-band top, the study from r²SCAN's energies, in HSE06's gap of 5.1 eV, has (+1/−1) unsettled at 4.62 eV. Not all of that study's levels are settled.", "At a charge of +1, it has 1 B at 2.08 Å and 3 Al at 2.27 Å, where N had 1 B at 1.63 Å and 3 Al at 1.90 Å. At a charge of −1, it has 1 B at 2.07 Å and 3 Al at 2.27 Å, where N had 1 B at 1.63 Å and 3 Al at 1.90 Å.", "The defect's own relaxation in DD-RSH-CAM gained 0.03 eV at +1 and 0.03 eV at −1.", "These further numbers aren't settled. A state at a charge of 0 isn't counted, since a carrier is held only weakly or loosely, and a distortion that wasn't calculated might trap it. If it is counted, then by DD-RSH-CAM's own states, at +1, 0 and −1, the metastable (+1/0) lies 0.74 eV below the conduction-band bottom, and the uncounted state at a charge of 0 misses being stable by 0.07 eV."]}, "run_times": ["HSE06 single point, with a search for lower states, in our DFT code (96 atoms): 156 s on 8 vCPUs (AMD EPYC).", "HSE06 relaxation, with a search for lower states, in our DFT code, 4 runs (96 atoms): 151 to 1,113 s each on 8 vCPUs (AMD EPYC).", "HSE06 band edges of the host in our DFT code (16 atoms): 18 s on 16 vCPUs (AMD EPYC).", "HSE06 relaxation of the host's own cell in our DFT code (16 atoms): 50 s on 8 vCPUs (AMD EPYC).", "HSE06 band edges of the host in our DFT code (16 atoms): 128 s on 8 vCPUs (Intel Xeon).", "DD-RSH-CAM single point, with a search for lower states, in our DFT code (96 atoms): 243 s on 8 vCPUs (AMD EPYC).", "DD-RSH-CAM relaxation, with a search for lower states, in our DFT code, 4 runs (96 atoms): 151 to 2,423 s each on 8 vCPUs (AMD EPYC, Intel Xeon).", "DD-RSH-CAM band edges of the host in our DFT code (16 atoms): 27 s on 16 vCPUs (AMD EPYC).", "DD-RSH-CAM relaxation of the host's own cell in our DFT code (16 atoms): 93 s on 8 vCPUs (AMD EPYC).", "DD-RSH-CAM band edges of the host in our DFT code (16 atoms): 83 s on 8 vCPUs (AMD EPYC).", "HSE06 single point of a reference in our DFT code, 2 runs (2 to 3 atoms): 8 to 26 s each on 8 vCPUs (AMD EPYC).", "r²SCAN single point, with a search for lower states, in our DFT code, 3 runs (96 atoms): 30 to 210 s each on 8 vCPUs (AMD EPYC, Intel Xeon).", "r²SCAN single point of a reference in our DFT code, 2 runs (2 to 3 atoms): 3 to 4 s each on 8 vCPUs (AMD EPYC)."]}